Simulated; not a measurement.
{"formula": "BaSe", "space_group": "Fm-3m", "property": "the electronic and static permittivities, Born charges and optical vibrations at Γ", "method": {"name": "the dielectric response, starting from the crystal as relaxed in r²SCAN", "program": "our DFT code", "run_in": "r²SCAN", "as_run": ["Our DFT code calculated the response to a field and the vibrations at Γ by perturbation theory in r²SCAN, for the relaxed crystal."], "by_quantity": ["birefringence: r²SCAN, of the electrons alone, at long wavelengths; in size", "refractive index: r²SCAN, of the electrons alone, at long wavelengths"], "in_general": "Perturbation theory gives the electronic permittivity and, except in most magnets, the Born charges. Where it can't take the ground state's functional, another stands in. Harmonic vibrations give the ions' part. Against measurements, r²SCAN's electronic permittivity was typically 5% off (HSE06's 2%), at worst 31% high or 66% low, and the top frequency 3%. Across 120 crystals, r²SCAN's static permittivity was typically 4% off below 20, and 21% above. Our DFT code gives the electrons' response and force constants. A repeat uses VASP. Our own scripts take slopes where runs give only forces or Berry phases, impose symmetry and sum rules, find the modes, and apply Gonze and Lee's formulas."}, "notes": ["Our DFT code calculated the response to a field and the vibrations at Γ by perturbation theory in r²SCAN, for the relaxed crystal."], "values": {"electronic_permittivity": 4.75, "static_permittivity": 12.3, "refractive_index": 2.18, "birefringence": 0, "lowest_optical_vibration_at_Γ_in_cm⁻¹": 107, "highest_vibration_at_Γ_without_the_longitudinal_shift_in_cm⁻¹": 107, "highest_vibration_at_Γ_with_the_longitudinal_shift_in_cm⁻¹": 172}, "structure": {"cell": {"a": 6.647}, "sites": [["Ba", "4a", 0, 0, 0], ["Se", "4b", 0.5, 0.5, 0.5]], "relaxed_in": "r²SCAN", "starting_structure": "a measured one from the Crystallography Open Database"}, "notes_on_the_results": {"notes": ["Electronic permittivity ε∞, with the ions held: 4.75. Well below the gap and above the vibrations, the mean gives a refractive index of 2.180.", "Born charges in e, as means over directions: Ba +2.53, Se −2.53.", "Static permittivity, with the ions free and the cell held: 12.3. The ions' part comes from the vibration at 107 cm⁻¹, whose kinetic energy is 63% Se and 37% Ba.", "Optical vibrations at Γ, without the longitudinal shift, in cm⁻¹: 107* (×3). Those marked * are infrared-active. With the field that a long polar wave brings, the highest frequency in any direction is 172 cm⁻¹."]}, "run_times": {"this_calculation": ["Our DFT code, r²SCAN DFPT Γ-point phonons, permittivity and Born charges with their ground state (2 atoms, 6×6×6 k-mesh, 6×6×6 k-mesh for the field's response in a reduced basis): 24 s on 4 vCPUs (Intel Xeon)."]}}